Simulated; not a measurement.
{"material": "amorphous SiO₂/largely crystalline HfO₂ with an oxide layer of 75% Th and 25% Mg", "family": "dipole layers between amorphous silica and largely crystalline hafnia", "design": {"dopant": "Th", "codopant": "Mg", "share": 25}, "added_cations_1e14_per_cm2": {"Mg": 1.81, "Th": 5.44}, "method": "Learned potentials made this structure. NEP89 quenched the two films, and PET-MAD relaxed them, and then, with every mass set to 25 u, melted the middle of the stack at 5000 K, held it at 3200 K for 4.5 ps, cooled it to 1400 K in 9 ps and then to 100 K, and relaxed it. r²SCAN at 500 eV (PAW, Γ point, dipole correction) then relaxed it for up to 12 steps, towards 0.12 eV/Å. Atoms tagged 0 stayed where the potentials put them, and those tagged 2 moved as one body. The undoped stacks' and crystalline oxides' values were calculated beforehand in the DFT code, with the same PAW files. A threshold shift is the vacuum step of a blank, which is the same stack with a layer of HfO₂, less this stack's.", "check_against_measurements": "This method missed its check: for six elements, differences between mean shifts were 0.32 V off, where 0.25 was allowed and predicting no change gives 0.44. That supports a large change's direction, and not its size. The other quantities are unchecked. No measured shift was compared for Th.", "limits": "There is no silicon channel, gate metal or fixed charge, and the layer was put at the interface by hand. The potentials have no explicit long-range electrostatics. PET-MAD's energies favour large dipoles more than r²SCAN's do, so it probably exaggerates differences between layers. The slab's free faces can set its gap. The melt's height is fixed by an assumed volume for each oxide, which the added thickness mostly repeats.", "note": "This is one small glass. Its step scatters from glass to glass by 0.6 to 1.2 V, depending on the layer, so only the mean of many is a prediction. A state's shares are as the DFT code divides it among the atoms, and another division would give other shares.", "zero_of_the_shifts": "The blank only adds HfO₂ to HfO₂, which should shift nothing, yet its vacuum step lies 0.26 ± 0.05 V from that of the stack with no layer, for an unknown cause. So the zero of these shifts is unsure by about that much, and those from the blank were mostly more negative than the measured ones.", "threshold_shift_of_all_cells_V": {"mean": -0.426, "standard_error": 0.066, "cells": 126, "mean_from_the_stack_with_no_layer": -0.151}, "r2SCAN": {"vacuum_step_hafnia_less_silica_eV": -1.284, "slab_gap_eV": 3.922, "highest_filled_state_shares": {"Si": 0.01, "O": 0.87, "Hf": 0.01, "Th": 0.1, "Mg": 0.0}, "lowest_empty_state_shares": {"Si": 0.0, "O": 0.39, "Hf": 0.61, "Th": 0.0, "Mg": 0.0}, "threshold_shift_V": -0.799, "largest_force_left_eV_per_angstrom": 0.061, "dopants": {"Mg": {"effective_coordination_number": 4.31, "oxygen_bond_angstrom": 2.053, "share_of_its_oxygens_on_Si": 1.0, "share_of_its_oxygens_on_Hf": 0.12}, "Th": {"effective_coordination_number": 5.42, "oxygen_bond_angstrom": 2.334, "share_of_its_oxygens_on_Si": 0.43, "share_of_its_oxygens_on_Hf": 0.53}}, "Si_O_Si_bridges": 39, "oxygens_on_one_Si": 18, "O_O_bonds": 0}, "structure_from_the_learned_potentials": {"cell_angstrom": [10.5, 10.5, 29.0], "elements": "Si Si Si O O Si O Si O O O O O Si O Si O Si O O O Si O O Si O O O O O Si Si Si O Si Si O Si O O O O Si O Si O O O O O Si Si O O O Si Si O O O Si O O Si O O O O O O O O Hf O O O Hf O O O O O O O O O O O Hf Hf O O O O Hf O Hf Hf Hf Hf Hf O O O O Hf O Hf O Hf Hf O O O O Hf O O Hf O Hf Hf Hf O O Hf Hf O Hf Hf O O O O Hf O O O O O O O O O O Th Th Mg O O O O O O O O Mg O O Th O Th O Th Th O", "tags": "1000001001111010101000100000111111001100000110100011111111101111011010001222122122122221111112211121212112121222112111222112211122122121112212211111111111111111111111", "positions_angstrom": [[3.282, 5.111, 11.259], [4.351, 6.326, 8.644], [2.448, 8.462, 7.796], [2.838, 4.144, 5.956], [7.627, 9.33, 5.098], [5.653, 1.527, 7.545], [5.132, 0.795, 8.858], [7.677, 0.293, 5.792], [6.146, 0.677, 6.226], [0.36, 4.871, 14.754], [8.593, 8.007, 12.956], [3.981, 6.28, 10.236], [7.568, 8.335, 16.267], [7.079, 5.138, 5.898], [7.443, 9.501, 10.496], [1.261, 4.443, 6.205], [2.216, 4.333, 10.285], [0.442, 7.311, 6.146], [5.849, 7.9, 12.055], [1.574, 8.473, 6.412], [0.241, 3.421, 5.404], [9.214, 2.897, 5.72], [7.944, 3.688, 11.946], [8.537, 1.519, 5.061], [8.112, 7.9, 5.728], [5.745, 7.101, 8.486], [7.882, 7.853, 7.349], [10.353, 6.924, 7.597], [10.146, 3.733, 10.187], [5.66, 0.146, 12.004], [0.13, 7.527, 9.07], [8.998, 9.938, 10.262], [9.559, 3.91, 11.723], [0.443, 6.17, 9.879], [7.291, 6.694, 8.338], [4.309, 4.074, 6.634], [7.109, 0.713, 14.776], [9.806, 9.101, 13.052], [3.362, 9.729, 8.143], [4.557, 2.524, 6.946], [8.149, 4.062, 5.336], [8.451, 0.153, 7.21], [8.473, 1.536, 8.078], [9.562, 8.639, 9.477], [4.037, 10.331, 9.484], [7.405, 5.312, 7.49], [1.517, 8.373, 9.108], [3.285, 7.091, 7.71], [7.002, 2.208, 8.148], [9.685, 7.836, 5.294], [6.059, 9.278, 11.238], [0.106, 3.239, 14.387], [7.886, 6.48, 9.8], [2.599, 6.184, 12.293], [9.51, 10.254, 14.151], [8.731, 0.871, 15.034], [4.016, 0.374, 12.278], [9.022, 0.894, 9.504], [9.193, 2.443, 14.788], [4.376, 4.826, 8.068], [5.517, 2.269, 16.789], [4.48, 4.258, 11.926], [1.314, 2.55, 15.128], [0.818, 4.627, 9.464], [0.984, 4.418, 7.825], [3.332, 0.562, 10.748], [3.453, 9.444, 12.822], [9.368, 2.627, 7.318], [4.331, 1.268, 16.322], [7.318, 6.586, 5.163], [1.026, 5.926, 5.568], [5.529, 4.662, 5.708], [1.355, 9.976, 19.845], [3.778, 6.418, 22.116], [6.265, 1.171, 23.875], [3.778, 9.917, 22.118], [6.525, 2.851, 19.764], [6.307, 6.418, 21.918], [1.06, 6.414, 21.939], [5.07, 4.698, 20.256], [6.264, 4.669, 23.873], [3.465, 1.164, 23.936], [5.201, 1.2, 20.259], [8.705, 8.166, 23.939], [1.019, 4.664, 23.896], [6.265, 8.174, 23.868], [9.034, 2.911, 22.124], [8.19, 9.701, 18.828], [6.429, 10.142, 19.791], [3.915, 8.174, 18.482], [5.405, 8.167, 20.25], [10.342, 4.694, 20.248], [8.133, 2.997, 18.354], [6.307, 9.925, 21.914], [2.316, 6.415, 23.519], [0.308, 10.16, 18.178], [1.185, 6.364, 19.809], [8.882, 4.85, 18.536], [10.152, 1.162, 22.419], [9.085, 1.153, 18.521], [7.558, 9.916, 23.503], [2.547, 3.942, 17.246], [1.061, 9.916, 21.938], [0.738, 7.511, 16.125], [2.633, 8.39, 19.985], [2.316, 2.913, 23.518], [0.107, 5.946, 18.062], [10.149, 4.662, 22.421], [8.134, 6.853, 18.997], [7.557, 6.415, 23.506], [2.316, 9.915, 23.519], [9.034, 9.914, 22.122], [0.056, 8.097, 20.075], [5.21, 3.26, 18.094], [6.309, 2.914, 21.916], [1.169, 2.829, 19.824], [1.7, 10.457, 15.19], [10.397, 1.14, 20.32], [7.557, 2.912, 23.505], [3.465, 8.165, 23.935], [4.896, 4.667, 22.4], [3.796, 4.742, 18.564], [6.427, 6.351, 19.856], [1.062, 2.909, 21.937], [3.78, 2.916, 22.12], [1.511, 5.626, 16.362], [6.294, 9.904, 16.256], [0.056, 3.137, 12.747], [4.895, 8.169, 22.397], [4.897, 1.167, 22.399], [2.631, 6.462, 18.27], [1.021, 8.166, 23.896], [8.703, 4.662, 23.937], [2.382, 4.515, 19.96], [10.15, 8.165, 22.421], [7.545, 4.649, 20.068], [2.335, 1.235, 19.37], [6.453, 5.4, 13.821], [1.021, 1.167, 23.896], [8.707, 1.162, 23.938], [5.503, 9.435, 18.102], [9.035, 6.414, 22.127], [3.464, 4.666, 23.934], [0.658, 8.23, 13.31], [3.122, 6.326, 15.516], [7.582, 6.305, 12.01], [6.264, 6.39, 15.842], [3.801, 7.789, 11.708], [6.576, 1.207, 17.448], [9.718, 5.491, 12.157], [5.202, 6.359, 18.114], [4.102, 1.71, 13.156], [7.929, 5.47, 16.816], [9.015, 0.436, 16.571], [2.863, 9.314, 17.323], [9.811, 9.985, 11.648], [0.74, 6.248, 13.107], [0.166, 2.585, 18.136], [7.715, 1.255, 20.101], [5.88, 3.081, 13.321], [5.056, 8.522, 15.513], [2.066, 1.307, 16.779], [5.841, 3.302, 15.554], [9.49, 8.273, 17.613], [2.589, 8.587, 14.999], [4.768, 9.044, 10.195]]}, "structure_after_r2SCAN": {"cell_angstrom": [10.5, 10.5, 29.0], "elements": "Si Si Si O O Si O Si O O O O O Si O Si O Si O O O Si O O Si O O O O O Si Si Si O Si Si O Si O O O O Si O Si O O O O O Si Si O O O Si Si O O O Si O O Si O O O O O O O O Hf O O O Hf O O O O O O O O O O O Hf Hf O O O O Hf O Hf Hf Hf Hf Hf O O O O Hf O Hf O Hf Hf O O O O Hf O O Hf O Hf Hf Hf O O Hf Hf O Hf Hf O O O O Hf O O O O O O O O O O Th Th Mg O O O O O O O O Mg O O Th O Th O Th Th O", "tags": "1000001001111010101000100000111111001100000110100011111111101111011010001222122122122221111112211121212112121222112111222112211122122121112212211111111111111111111111", "positions_angstrom": [[3.216, 5.108, 11.233], [4.351, 6.326, 8.644], [2.448, 8.462, 7.796], [2.838, 4.144, 5.956], [7.627, 9.33, 5.098], [5.653, 1.527, 7.545], [5.136, 0.795, 8.861], [7.677, 0.293, 5.792], [6.146, 0.677, 6.226], [0.108, 4.895, 14.636], [8.468, 7.999, 12.919], [3.941, 6.275, 10.221], [7.313, 8.429, 16.131], [7.079, 5.138, 5.898], [7.375, 9.49, 10.47], [1.261, 4.443, 6.205], [2.158, 4.309, 10.275], [0.442, 7.311, 6.146], [5.755, 7.899, 12.043], [1.574, 8.473, 6.412], [0.241, 3.421, 5.404], [9.214, 2.897, 5.72], [7.83, 3.69, 11.822], [8.537, 1.519, 5.061], [8.112, 7.9, 5.728], [5.745, 7.101, 8.486], [7.882, 7.853, 7.349], [10.353, 6.924, 7.597], [10.06, 3.746, 10.088], [5.562, 0.144, 11.972], [0.114, 7.536, 9.069], [8.932, 9.932, 10.238], [9.441, 3.91, 11.609], [0.436, 6.18, 9.878], [7.291, 6.694, 8.338], [4.309, 4.074, 6.634], [6.886, 0.81, 14.635], [9.66, 9.102, 13.01], [3.362, 9.729, 8.143], [4.557, 2.524, 6.946], [8.149, 4.062, 5.336], [8.451, 0.153, 7.21], [8.473, 1.536, 8.078], [9.544, 8.658, 9.45], [4.018, 10.347, 9.469], [7.405, 5.312, 7.49], [1.51, 8.373, 9.106], [3.285, 7.091, 7.71], [7.002, 2.208, 8.148], [9.685, 7.836, 5.294], [5.99, 9.273, 11.225], [-0.084, 3.262, 14.259], [7.912, 6.486, 9.78], [2.506, 6.189, 12.236], [9.289, 10.253, 14.091], [8.508, 0.91, 14.914], [3.907, 0.375, 12.237], [8.983, 0.898, 9.508], [8.993, 2.469, 14.638], [4.376, 4.826, 8.068], [5.276, 2.31, 16.708], [4.42, 4.26, 11.873], [1.133, 2.616, 15.017], [0.776, 4.632, 9.446], [0.984, 4.418, 7.825], [3.264, 0.581, 10.695], [3.327, 9.451, 12.765], [9.368, 2.627, 7.318], [4.132, 1.264, 16.223], [7.318, 6.586, 5.163], [1.026, 5.926, 5.568], [5.529, 4.662, 5.708], [1.098, 10.048, 19.713], [3.518, 6.502, 21.977], [6.005, 1.256, 23.736], [3.518, 10.002, 21.979], [6.273, 2.926, 19.642], [6.048, 6.503, 21.779], [0.8, 6.498, 21.8], [4.81, 4.796, 20.123], [6.004, 4.754, 23.734], [3.206, 1.248, 23.797], [4.944, 1.279, 20.117], [8.445, 8.25, 23.8], [0.76, 4.749, 23.756], [6.005, 8.259, 23.729], [8.775, 2.995, 21.985], [7.932, 9.784, 18.696], [6.175, 10.224, 19.649], [3.666, 8.247, 18.371], [5.144, 8.245, 20.11], [10.084, 4.765, 20.122], [7.869, 3.086, 18.233], [6.047, 10.009, 21.775], [2.057, 6.5, 23.38], [0.054, 10.236, 18.044], [0.943, 6.436, 19.682], [8.634, 4.928, 18.426], [9.892, 1.247, 22.28], [8.819, 1.242, 18.397], [7.298, 10.0, 23.364], [2.26, 3.991, 17.18], [0.802, 10.0, 21.799], [0.467, 7.551, 16.017], [2.4, 8.485, 19.877], [2.057, 2.998, 23.379], [-0.123, 6.004, 17.956], [9.89, 4.747, 22.282], [7.892, 6.936, 18.886], [7.298, 6.5, 23.366], [2.057, 10.0, 23.38], [8.774, 9.998, 21.983], [-0.178, 8.181, 19.931], [4.924, 3.294, 17.997], [6.05, 2.998, 21.777], [0.913, 2.918, 19.683], [1.426, 10.494, 15.087], [10.14, 1.231, 20.183], [7.298, 2.997, 23.366], [3.205, 8.25, 23.796], [4.636, 4.752, 22.26], [3.541, 4.814, 18.45], [6.182, 6.433, 19.72], [0.802, 2.994, 21.798], [3.52, 3.001, 21.981], [1.226, 5.652, 16.254], [6.012, 9.982, 16.128], [-0.077, 3.115, 12.628], [4.635, 8.253, 22.258], [4.637, 1.252, 22.26], [2.399, 6.539, 18.154], [0.761, 8.251, 23.757], [8.444, 4.747, 23.798], [2.131, 4.602, 19.856], [9.891, 8.25, 22.282], [7.281, 4.731, 19.944], [2.074, 1.316, 19.243], [6.358, 5.372, 13.769], [0.761, 1.251, 23.757], [8.447, 1.246, 23.798], [5.25, 9.502, 17.963], [8.775, 6.499, 21.988], [3.204, 4.751, 23.795], [0.525, 8.241, 13.244], [2.804, 6.349, 15.364], [7.47, 6.283, 11.968], [6.062, 6.466, 15.735], [3.696, 7.799, 11.67], [6.355, 1.261, 17.36], [9.613, 5.482, 12.06], [4.974, 6.419, 17.965], [3.988, 1.701, 13.12], [7.77, 5.578, 16.687], [8.761, 0.511, 16.454], [2.6, 9.39, 17.238], [9.725, 9.995, 11.628], [0.622, 6.258, 12.999], [-0.096, 2.664, 17.998], [7.457, 1.337, 19.979], [5.79, 3.053, 13.286], [4.797, 8.55, 15.422], [1.827, 1.343, 16.67], [5.615, 3.35, 15.496], [9.237, 8.355, 17.47], [2.329, 8.626, 14.928], [4.714, 9.04, 10.171]]}, "run_times": ["melt and quench of 2 cells with the learned potential PET-MAD, 64 runs (166 atoms): 3,061 to 6,061 s each on 4 vCPUs (AMD EPYC, Intel Xeon).", "r²SCAN relaxation, 127 runs (166 atoms): 162 to 914 s each on 16 vCPUs (AMD EPYC, Intel Xeon).", "HSE06 single point, 4 runs (166 atoms): 492 to 948 s each on 16 vCPUs (AMD EPYC, Intel Xeon)."]}